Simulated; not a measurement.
{"material": "amorphous As₂₈Ge₁₇Se₅₅", "family": "selector and phase-change alloys", "design": {"base": "Se", "second": "As", "second_percent": 28, "third": "Ge", "third_percent": 17, "fourth": null, "fourth_percent": 0}, "nominal_atomic_percent": {"As": 28.0, "Ge": 17.0, "Se": 55.0}, "method": "One cell of this glass, which learned potentials quenched from the melt and DFT then relaxed. One cell's values scatter about the glass's. The melts were cooled under a load, which was chosen to bring six trial glasses near their measured densities. So fast a quench leaves more disorder than a real glass has, and the composition may really crystallise or unmix. VASP then calculated the cells in r²SCAN+rVV10 at one k-point, without spin. A cell counts as relaxed if no force is over 0.15 eV/Å. A learned potential proposes how the ions follow a strain or a field, and directions in which it slides are pinned. That can leave one cell's modulus a fifth too high. The moduli are Voigt's averages, an upper bound. Neighbours are counted within 0.4 Å of the sum of their covalent radii but not across four-membered rings, and their means are over the atoms. The mean bond length averages each kind of bond's median. The formation energy is from the elements' crystals and molecules, whose runs had their own cutoff and k-meshes, with no correction. The electrons' responses are plain r²SCAN's. The spectrum is of independent electrons on a finer mesh, with the empty bands raised by HSE06's shift. Tauc's line is fitted where α is 100,000 to 400,000 per cm. The index is at 1550 nm, from that spectrum alone. The index leaves out the defects' absorption, below the Tauc gap or under 0.25 eV in r²SCAN. A nearly gapless cell's index can be a fifth from the others'.", "check_against_measurements": {"summary": "Against measurements on chalcogenide films and glasses, this method's mean error, and its root-mean-square error in a change, were: density 3% low and 4% (32 cases, and 1 with no value); Young's modulus 14% low and 20% (32 cases); index 7% high and 11% (18 cases); dielectric constant κ 4% high and 24% (8 cases, and 2 with no value); Tauc gap 22% low and 29% (27 cases). Over amorphous materials of all sorts, they were 1% high and 2% for 50 bond lengths, and 1% high and 13% for 53 coordination numbers. Between like materials the Tauc gap did no better than predicting no change. There were too few cases to judge dielectric constant κ. No formation energy or thermal conductivity was compared.", "properties": {"density": {"bar": "met", "least_change_taken_as_resolved": "10%"}, "Young's modulus": {"bar": "missed, with an error in a change of 20%, against a bar of 13% and 44% for predicting no change", "least_change_taken_as_resolved": "22%"}, "refractive index": {"bar": "missed, with an error in a change of 11%, against a bar of 3.5% and 22% for predicting no change", "least_change_taken_as_resolved": "13%"}, "mean bond length": {"bar": "missed, with an error in a change of 2.7% among films, against a bar of 2% and 22% for predicting no change", "least_change_taken_as_resolved": "4%"}, "mean coordination number": {"bar": "missed, with an error in a change of 13% (15% among films), against a bar of 10% and 69% for predicting no change", "least_change_taken_as_resolved": "17%"}}, "failed": {"Tauc gap, between like materials": "an error in a change of 29%, against a bar of 9% and 24% for predicting no change"}}, "atoms_in_the_cell": {"As": 28, "Ge": 17, "Se": 55}, "density_g_per_cm3": 4.485, "youngs_modulus_gpa": 17.615, "mean_coordination": 2.62, "mean_bond_length_angstrom": 2.42, "formation_energy_ev_per_atom": -0.098, "static_dielectric_constant": 10.746, "refractive_index": 2.86, "tauc_gap_ev": 1.471, "bulk_modulus_gpa": 14.824, "shear_modulus_gpa": 6.765, "electronic_dielectric_constant": 7.684, "hse06_gap_between_levels_at_gamma_ev": 1.408, "failures": [], "structure_from_the_learned_potential": {"cubic_cell_side_angstrom": 14.225, "positions_angstrom": {"As": [[7.431, 12.512, 5.805], [1.626, 13.224, 1.951], [7.618, 13.087, 10.066], [9.443, 10.571, 13.999], [1.728, 12.118, 6.642], [0.14, 1.948, 1.22], [9.223, 10.722, 6.555], [0.499, 2.122, 9.744], [7.239, 9.668, 8.944], [0.043, 5.316, 9.511], [1.391, 14.066, 10.393], [9.91, 10.764, 11.558], [7.492, 11.093, 1.21], [6.787, 5.436, 12.838], [10.261, 2.372, 0.871], [2.074, 4.903, 10.972], [11.304, 0.398, 14.021], [4.463, 13.128, 13.957], [7.782, 3.293, 4.007], [6.042, 0.503, 11.092], [8.667, 2.78, 12.475], [6.14, 5.18, 4.376], [11.677, 11.377, 0.501], [5.26, 11.391, 6.456], [9.803, 8.319, 0.662], [2.523, 7.36, 2.453], [13.584, 1.06, 13.245], [6.84, 13.727, 13.307]], "Ge": [[6.695, 0.096, 2.417], [13.171, 7.308, 6.86], [12.274, 4.73, 3.013], [5.233, 5.486, 1.309], [2.065, 10.611, 13.182], [3.24, 9.163, 4.905], [9.815, 5.697, 5.848], [11.534, 4.024, 13.767], [11.355, 2.3, 5.779], [13.356, 0.82, 8.214], [7.972, 7.959, 10.615], [12.748, 10.109, 5.573], [9.868, 14.106, 7.395], [6.741, 6.537, 7.6], [2.537, 2.249, 8.379], [0.185, 3.517, 6.377], [1.301, 8.18, 11.465]], "Se": [[11.563, 2.452, 2.886], [6.63, 7.874, 12.582], [13.496, 7.086, 10.945], [0.647, 12.269, 14.126], [10.092, 0.846, 11.993], [13.2, 3.209, 12.304], [11.04, 1.664, 8.489], [2.302, 9.804, 6.988], [4.444, 4.085, 3.034], [3.137, 7.016, 10.615], [6.038, 11.298, 10.28], [5.358, 8.342, 8.296], [0.13, 4.63, 4.084], [8.62, 12.861, 2.432], [13.448, 8.027, 4.645], [1.258, 8.474, 13.824], [12.565, 9.398, 7.846], [13.754, 12.946, 9.23], [11.578, 5.576, 7.418], [12.141, 11.288, 12.309], [13.772, 1.007, 5.914], [8.786, 3.535, 6.22], [12.56, 5.722, 0.859], [14.174, 11.914, 4.951], [5.367, 4.84, 6.665], [4.855, 12.844, 2.128], [3.815, 3.771, 9.72], [2.412, 1.141, 1.176], [4.765, 7.769, 1.653], [2.593, 2.884, 6.127], [10.354, 6.048, 3.591], [1.574, 10.462, 10.839], [5.555, 9.781, 4.721], [7.582, 5.336, 0.904], [10.654, 10.792, 4.614], [3.662, 12.87, 5.328], [4.527, 4.741, 13.414], [10.489, 11.991, 8.2], [13.72, 0.009, 2.494], [4.402, 10.764, 13.56], [6.363, 1.367, 4.418], [7.442, 2.389, 10.426], [3.225, 14.214, 8.796], [6.637, 1.46, 0.47], [10.26, 8.417, 11.154], [10.173, 0.24, 5.133], [1.018, 6.468, 7.649], [8.229, 9.099, 2.371], [8.266, 7.482, 6.021], [3.041, 6.838, 4.773], [12.001, 9.119, 1.326], [7.97, 5.821, 9.508], [9.992, 4.822, 12.101], [2.088, 9.715, 2.895], [7.398, 14.075, 7.728]]}}, "structure_relaxed_by_dft": {"cubic_cell_side_angstrom": 14.165, "positions_angstrom": {"As": [[7.513, 12.502, 5.767], [1.631, 13.248, 1.751], [7.446, 12.956, 10.035], [9.262, 10.622, 13.869], [1.755, 12.271, 6.536], [14.123, 1.973, 1.314], [9.213, 10.666, 6.525], [0.556, 1.96, 9.701], [7.18, 9.55, 8.752], [0.024, 5.183, 9.45], [1.363, 13.83, 10.385], [9.694, 10.79, 11.394], [7.406, 11.063, 1.328], [6.753, 5.47, 12.712], [9.833, 2.764, 0.712], [2.068, 4.706, 10.906], [10.815, 0.61, 14.117], [4.494, 13.145, 13.925], [7.797, 3.346, 3.982], [5.859, 0.428, 11.018], [8.706, 3.013, 12.638], [6.089, 5.192, 4.398], [11.53, 11.429, 0.346], [5.329, 11.413, 6.414], [9.737, 8.341, 0.488], [2.543, 7.314, 2.528], [13.166, 1.051, 13.384], [6.852, 13.694, 13.261]], "Ge": [[6.696, 0.189, 2.42], [13.129, 7.243, 6.841], [12.332, 4.573, 3.143], [5.208, 5.506, 1.297], [2.078, 10.526, 13.132], [3.241, 9.217, 4.926], [9.813, 5.649, 5.835], [11.501, 4.192, 13.794], [11.44, 2.293, 5.615], [13.264, 0.72, 8.19], [7.935, 7.905, 10.483], [12.738, 10.034, 5.523], [9.875, 14.085, 7.456], [6.702, 6.39, 7.548], [2.631, 2.044, 8.382], [0.32, 3.411, 6.472], [1.346, 7.997, 11.459]], "Se": [[11.548, 2.357, 3.074], [6.573, 7.926, 12.437], [13.474, 6.855, 11.048], [0.6, 12.197, 13.919], [9.788, 0.972, 11.955], [13.024, 3.152, 12.288], [11.044, 1.521, 8.745], [2.363, 9.975, 7.01], [4.419, 4.092, 3.025], [3.162, 6.809, 10.559], [5.913, 11.119, 10.071], [5.291, 8.204, 8.149], [0.257, 4.604, 4.239], [8.597, 12.859, 2.421], [13.441, 7.941, 4.619], [1.398, 8.347, 13.809], [12.522, 9.35, 7.798], [13.763, 12.735, 9.101], [11.562, 5.522, 7.436], [11.882, 11.579, 12.075], [13.755, 0.961, 5.893], [8.773, 3.513, 6.21], [12.804, 5.632, 1.048], [14.119, 11.857, 4.857], [5.336, 4.667, 6.644], [4.824, 12.914, 2.188], [3.887, 3.595, 9.723], [2.25, 1.222, 0.872], [4.767, 7.787, 1.69], [2.7, 2.66, 6.119], [10.418, 5.979, 3.592], [1.601, 10.27, 10.791], [5.539, 9.845, 4.615], [7.554, 5.403, 0.847], [10.672, 10.743, 4.562], [3.82, 13.042, 5.382], [4.498, 4.736, 13.363], [10.481, 11.92, 8.182], [13.694, 14.135, 2.559], [4.415, 10.785, 13.483], [6.378, 1.437, 4.425], [7.201, 2.045, 10.021], [3.276, 13.929, 8.848], [6.624, 1.518, 0.43], [10.204, 8.463, 11.091], [10.202, 0.196, 5.182], [1.041, 6.508, 7.734], [8.285, 9.026, 2.338], [8.194, 7.392, 5.974], [3.082, 6.879, 4.86], [12.009, 9.118, 0.92], [7.943, 5.726, 9.477], [10.001, 5.098, 12.155], [2.009, 9.66, 2.931], [7.403, 14.075, 7.744]]}}, "run_times": ["melt and quench on a learned NEP in LAMMPS, and an anneal on PET-MAD-S 1.6, 6 runs (100 atoms): 1,103 to 1,151 s each on 4 vCPUs (AMD EPYC).", "r²SCAN+rVV10 relaxation in VASP, 6 runs (100 atoms): 628 to 1,268 s each on 16 vCPUs (AMD EPYC, Intel Xeon).", "r²SCAN response to a field in VASP, 4 runs (100 atoms): 1,209 to 2,329 s each on 16 vCPUs (AMD EPYC, Intel Xeon).", "r²SCAN+rVV10 force constants in VASP, 4 runs (100 atoms): 415 to 793 s each on 16 vCPUs (AMD EPYC, Intel Xeon).", "r²SCAN+rVV10 elastic constants in VASP, 6 runs (100 atoms): 778 to 972 s each on 16 vCPUs (AMD EPYC, Intel Xeon).", "HSE06 levels in VASP, 4 runs (100 atoms): 146 to 194 s each on 16 vCPUs (AMD EPYC, Intel Xeon).", "r²SCAN optical spectrum in VASP, 4 runs (100 atoms): 339 to 543 s each on 16 vCPUs (AMD EPYC, Intel Xeon)."]}